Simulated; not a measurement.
{"formula": "Sr2Cu3O5", "space_group": "Cmmm", "property": "a calculation that gave no result", "of": {"calculation": "a search for hops in a learned potential", "settings": {"ion": "Sr", "by": "interstitial"}}, "method": {"name": "a search for hops in a learned potential, for the crystal as relaxed in r²SCAN", "program": "UPET 0.3.1, and the DFT code"}, "notes": ["The remaining notes are on the crystal's structure and ground state.", "r²SCAN can choose the wrong magnetic order, or give one to a crystal that really has none."], "caution": "The crystal's structure or ground state is in some doubt; see the notes after the results.", "structure": {"cell": {"a": 3.916, "b": 19.346, "c": 3.473}, "sites": [["Sr", "4i", 0, 0.1017, 0], ["Cu", "2c", 0.5, 0, 0.5], ["Cu", "4j", 0, 0.3009, 0.5], ["O", "2d", 0, 0, 0.5], ["O", "4j", 0, 0.203, 0.5], ["O", "4j", 0, 0.3998, 0.5]], "relaxed_in": "r²SCAN", "starting_structure": "a calculated one from the Materials Project"}, "ground_state": {"method": "r²SCAN", "program": "dft", "energy_above_hull_meV_per_atom": 7, "magnetic_order": "antiferromagnetic"}, "notes_on_the_results": {"notes": ["No barrier is given for interstitial Sr in all three directions, since the search in the learned potential failed to reach the saddle of a hop that may decide the barrier. So DFT had no sound path to calculate. The search ran in the learned potential PET-OMat, in a supercell of 80 atoms that repeats every 10.5 Å, with the crystal's lattice held. The interstitial and its saddles were then relaxed again in a cell of 320 atoms (17.1 Å), whose energies are given. The potential has no notion of charge. The interstitial can rest in several forms. Form A is at (0.50, 0.21, 0.14), with 5 O at 2.32 to 2.67 Å and 4 Cu at 2.72 to 3.07 Å (1 atom of Cu has moved 2.0 Å). Form B, which is 2.61 eV higher, is at (0.50, 0.00, 0.00), with 2 Cu at 2.52 Å and 8 O at 2.58 to 2.61 Å. Energies are counted from the interstitial's lowest form. The interstitial's lowest hops are one from form A to form A, of 0.95 Å along c, with its saddle at 0.58 eV; one from form A to form A, of 2.64 Å, at 1.37 eV; one from form A to form A, of 2.46 Å in the ab plane, at 1.37 eV; one from form A to form A, of 4.03 Å in the ac plane, at 1.37 eV; one from form A to form A, of 3.92 Å along a, at 1.37 eV. Of 38 candidate hops, 17 were followed to a saddle. The search dropped 3 of the 38 beforehand, for lying over about 5 eV halfway or for sliding to another resting place. As the potential relaxes them, without DFT, the hops that it followed to a saddle cross the crystal in all three directions at 3.48 eV, which is at best an upper limit. That figure doesn't count as a value. Halfway along, and roughly relaxed by the potential in the smaller cell, one hop whose saddle wasn't reached lies at 2.67 eV. The search broke down there, so that is no result. Its band had its highest image at 4.31 eV when given up, which is no result either. Every barrier, place, length and energy here, but the perfect crystal's, comes from structures that the learned potential relaxed and DFT didn't. Fixed settings of the search for hops, unless a run says otherwise: BFGS relaxes the defect's forms to 0.015 eV/Å or for 150 steps, whichever comes first. Each hop is first relaxed halfway along, in up to 5 of the roomiest ways past the atoms in between. Only hops that may bear on a barrier, and a few more, get a band, by one of those ways. Another way gets one only if its middle lies below that band's top, so a lower way can be missed. A band starts with 5 to 9 images between its ends, and has springs of 1 eV/Å² and the improved tangent. FIRE moves it to 0.3 eV/Å or for 25 steps, and then, with its top image climbing and looser limits for the others, to 0.04 eV/Å or for 80 steps. A band that passes a resting place is split there. A top image that hasn't settled is then moved on its own, by BFGS. A hop is given up if its ends relax to other places, if over 0.12 eV/Å is left on its top image, or if an atom jumps over 2.2 Å between images. In a larger cell BFGS relaxes each form and saddle to 0.01 eV/Å or for 110 steps, with a saddle kept from moving along its unstable mode, or along its band if none is found. It counts as lost there if its fastest atom's distance to one of its 4 nearest neighbours changes by over 0.3 Å. Any band still running 120 minutes into the search is stopped, and so is any relaxation at 180 minutes. Fixed settings of the denser bands in PET-OMat: up to 12 hops that still have no saddle, and may decide the easiest path or the barrier that was asked for, get such bands from two starts, and keep the lower. Those have 7 to 35 images between their ends, whatever number the run has set, and springs of 5 eV/Å². FIRE moves them whole for up to 250 steps, and only then do their top images climb, by BFGS. They are given up 220 minutes into the search, and in this potential the search's other two limits on time are 180 minutes longer than usual. In the supercell the potential has 1.37 eV for the saddle that limits its own easiest path, and on the same structures, with no atom moved, a second potential, MACE-MPA-0, has 1.35 eV.", "The remaining notes are on the crystal's structure and ground state.", "Learned potentials relaxed some other structures of this formula and put them higher, and DFT didn't calculate them, so one may still be lower.", "Without a U, the gap in r²SCAN of a compound with moments on an open d shell can be several times too narrow."]}, "run_times": {"this_calculation": ["The learned potential PET-OMat, relaxations and nudged elastic bands for an interstitial's hops, then single points of the smaller cell in MACE-MPA-0 (81 atoms, at least 17 paths, minima and saddles relaxed again with 321 atoms): 4.7 h on 16 vCPUs (AMD EPYC)."]}}